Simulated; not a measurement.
{"what": "The least recoil energy that knocks Hf off a surface, as in sputtering and in the ion step of plasma atomic layer etching", "surface": "a rearranged form of amorphous HfO₂ with F, then modified (O replaced by 2 F: 1 in the cell, or 0.8 per nm²)", "kick": "It's given to the Hf atom, along the outward normal.", "series": "Other records change the material, its ending, the modifier, its coverage, the kicked atoms or the angle.", "method": "Born–Oppenheimer molecular dynamics in plane-wave PAW DFT, with r²SCAN in VASP, a cutoff of 400 eV and no dipole correction. It has Γ alone, Gaussian smearing of 0.08 eV, whose free energy it follows, and the PAW files F, H, Hf_pv and O.", "search": "The kicked atoms are given one common velocity, and the rest start still, at 0 K. Velocity Verlet moves them on VASP's forces, with no thermostat and a time step that keeps each move under about 0.1 Å. As bonds stretch, the electrons are solved again from spin-polarised starts, and a lower state is taken. A trial near the threshold then goes back to about where that state became the lower. The energy that it still gains is added to the outward motion of the kicked atoms and their ligands. A trial ends once the leading atom has turned back, or has come clear, with whatever it carries, by 2.5 Å more than the covalent radii's sum and at least 4 Å, or by 0.8 Å less once it's over the whole slab and pulled by under 0.2 eV/Å. One that does neither in 1.6 ps or 700 steps, or that nears the slab's next image, counts as not leaving. One that is clear counts as leaving if it has energy to spare. That is its kinetic energy along the normal, less the binding that remains and the numerical drift of the total energy, of which a hot molecule, or one with atoms that weren't kicked, is charged only its rise's share. The binding comes from the slab and the fragment calculated apart, each neutral and as it stands. Kicks are tried until one that takes it off and one that doesn't lie within 6%. That assumes that a stronger kick never does less, which can fail where the atom runs into others or can take them with it. Where that seemed likely, a weaker kick was tried too.", "limits": "This is one site and one direction, and counts only the first flight. What leaves is taken to be neutral, and the electrons stay in their lowest state that was found. Their total spin is free to change, which a real flight may be too quick for, and would then cost more. There are no vibrations, which would spread the threshold, and no spin–orbit coupling, which would lower it for a heavy open-shell atom. It isn't the ion energy at which sputtering begins, since an ion passes on only part of its energy, and that has to be turned outwards.", "check_against_measurements": "Three thresholds in r²SCAN were checked against electron-beam damage. A threshold's largest part is the energy to free an atom, which was checked by 24 elements' cohesive energies, without zero-point or spin–orbit terms. In r²SCAN those are a mean of 0.36 eV (6%) off, and the differences between elements 0.51 eV (25%), of which 94% have the right sign. The three thresholds meet the marks that were set beforehand, and those differences miss theirs, of 20%. Neither check has a surface of this sort, so it's unchecked.", "slab": "Hf₂₈F₁₀H₆O₅₄, over 119 Å². The slab was cut from a glass that the learned potential PET-MAD-S 1.6 quenched from the melt, and that r²SCAN+rVV10 relaxed to zero stress. Its lower part is held, and carries three split water molecules. That potential placed the water, and annealed the slab, and r²SCAN+rVV10 then chose among several forms. The top's F atoms took the places of the hydroxyls from four split water molecules. This is one patch of 1.2 nm² of one glass, whose sites differ from each other and from other patches'. All that, and any count in its name, describes the surface as it was first made. A further search with nothing added, on learned potentials and then in DFT, found a rearranged form, which is the start here. Its energy against the first, in eV a cell, is -0.29 in r²SCAN+rVV10, -0.28 in RPBE and -0.23 in rev-vdW-DF2. Back bonds broken: 5 Hf–F and 4 Hf–O. New ones: 3 Hf–O and 4 Hf–F. A real surface needn't have this form. The modified layer is the lowest, in r²SCAN+rVV10 in our DFT code, of those that learned potentials proposed after 5,177 trial structures. A plasma leaves a layer that is less ordered, and often thicker. Its lattice is r²SCAN+rVV10's, from our DFT code. Its free atoms were relaxed in r²SCAN in VASP, to a largest force of 0.03 eV/Å.", "threshold_in_r²SCAN": {"eV": 23.6, "between_eV": [22.98, 24.24], "found": "as the middle of those two kicks, to within 2.7%", "the_Hf_leaves_just_above_it_as": "HfFO"}, "the_kicked_atoms": {"about": "In r²SCAN, before the kick. Bonds are judged by distance, up to 1.25 times the covalent radii's sum, but none is counted between a compound's cations, and only one for an H on a non-metal. Bader's charges scatter by about 0.1 e between like atoms.", "kicked_mass_Da": 178.5, "depth_of_the_Hf_under_the_highest_atom_Å": 3.57, "bonds_to_the_rest_Å": {"Hf–O": [1.95, 2.04, 2.04, 2.26], "Hf–F": [2.07, 2.12]}, "in_the_way": "Going straight, a kicked Hf would pass 1.63 Å from F 97. They're 2.12 Å apart at rest, and their covalent radii sum to 2.32. So it probably has to squeeze past, and the threshold may not be a measure of its bonds alone.", "Bader_charges_e": {"the_kicked_Hf": 2.66, "mean_of_the_atoms_that_hold_it": {"F": -0.74, "O": -1.29}}, "the_slab's_gap_on_these_k_points_eV": 4.28}, "frozen_removal_energy": {"about": "The energy to take the kicked atoms far away with every atom frozen, theirs and the slab's, as single points on the r²SCAN structure. The slab and the free atoms are each neutral, and each the lowest that a few starting spins led to. The other methods start from r²SCAN's electronic states, and only rVV10 has long-range dispersion. Nothing relaxes, so it's more than a desorption energy.", "eV": {"r²SCAN": 25.69, "r²SCAN+rVV10": 26.01, "PBEsol": 25.44, "RPBE": 23.04, "HSE06": 25.96}, "the_methods": "agree that it costs energy", "spread_eV": 2.98, "spread_%_of_r²SCAN's": 11.6, "moments_in_r²SCAN_μB": {"free Hf": 2, "the slab that is left": 4.0}}, "trials_in_r²SCAN": [{"kick_eV": 19.53, "outcome": "the Hf turned back", "after_fs": 259, "steps_calculated": 124, "highest_rise_Å": 3.74, "drift_of_the_total_energy_%_of_the_kick": 3.0}, {"kick_eV": 22.98, "outcome": "the Hf turned back", "after_fs": 288, "steps_calculated": 162, "highest_rise_Å": 4.45, "drift_of_the_total_energy_%_of_the_kick": 3.4}, {"kick_eV": 24.24, "outcome": "HfFO leaves", "after_fs": 334, "steps_calculated": 231, "highest_rise_Å": 6.28, "binding_that_remains_eV": 0.19, "spare_eV": 0.42, "gained_by_changes_of_spin_state_eV": 0.05, "drift_of_the_total_energy_%_of_the_kick": 3.1}, {"kick_eV": 26.5, "outcome": "HfFO leaves", "after_fs": 246, "steps_calculated": 161, "highest_rise_Å": 6.27, "kinetic_energy_along_the_normal_eV": 3.87, "binding_that_remains_eV": 0.67, "spare_eV": 3.04, "gained_by_changes_of_spin_state_eV": 0.04, "drift_of_the_total_energy_%_of_the_kick": 1.3}, {"kick_eV": 36.26, "outcome": "HfF₂O leaves", "after_fs": 176, "steps_calculated": 135, "highest_rise_Å": 6.51, "kinetic_energy_along_the_normal_eV": 11.34, "binding_that_remains_eV": 0.16, "spare_eV": 10.8, "gained_by_changes_of_spin_state_eV": 0.01, "drift_of_the_total_energy_%_of_the_kick": 1.9}], "the_slowest_flight_that_left": {"about": "In r²SCAN, after the kick of 24.24 eV. The rise, the kinetic energy and the pull are along the normal, for the centre of mass of the kicked atoms with any ligands that hung on them, less any that have broken away. Their moment is that within the PAW spheres, which hold only part of it.", "columns": ["fs", "rise_Å", "kinetic_energy_eV", "the_cell's_potential_energy_eV", "pull_back_eV_per_Å", "moment_μB"], "rows": [[10.19, 0.51, 21.42, 2.62, 9.26, 0.0], [22.0, 1.04, 16.46, 5.89, 8.48, 0.0], [35.36, 1.57, 12.3, 8.74, 7.52, 0.0], [49.12, 2.03, 9.31, 9.64, 4.57, 0.0], [65.39, 2.53, 7.59, 11.19, 4.48, 0.0], [83.87, 3.01, 5.05, 12.8, 5.13, 0.0], [108.79, 3.5, 2.54, 14.75, 3.71, 0.0], [141.62, 4.02, 1.96, 15.05, 0.73, 0.0], [176.51, 4.51, 1.17, 15.87, 3.58, 0.0], [229.36, 5.01, 0.69, 16.45, -0.31, 0.0], [276.71, 5.51, 1.87, 16.0, -4.2, 0.26], [312.22, 6.02, 1.96, 16.88, -0.36, 0.28]], "hardest_pull_eV_per_Å": 9.69, "at_a_rise_of_Å": 0.69, "as_HfFO_comes_clear": {"angle_from_the_normal_deg": 37, "kinetic_energy_of_its_sideways_motion_eV": 0.46, "kinetic_energy_of_its_rotation_and_vibration_eV": 2.76, "kinetic_energy_of_the_slab_eV": 4.46, "largest_move_of_an_atom_of_the_slab_Å": 1.59}}, "least_energy_of_a_particle_that_could_give_the_kick": {"about": "By the kinematics of one elastic head-on collision, from the r²SCAN threshold. They hold only for one direct hit from behind the atom, as by an electron that has crossed a thin foil, and aren't thresholds for a plasma's ions.", "an_ion_eV": {"He": 275.0, "Ne": 64.7, "Ar": 39.5, "Kr": 27.1, "Xe": 24.2}, "an_electron_keV": 980.0}, "tests_of_the_method": {"The frozen removal energy in r²SCAN on a shifted 2×2 mesh": {"eV": 25.69, "difference_eV": 0.0, "difference_%": 0.0}}, "structure": {"about": "In Å, with atoms counted from 0.", "cell": [[11.045, 0.0, 0.0], [-0.301, 10.819, 0.0], [0.0, 0.0, 26.6]], "symbols": ["O", "O", "O", "Hf", "Hf", "O", "O", "O", "Hf", "O", "Hf", "Hf", "O", "O", "O", "O", "O", "Hf", "O", "Hf", "Hf", "O", "O", "O", "O", "O", "O", "Hf", "O", "O", "Hf", "O", "Hf", "Hf", "O", "Hf", "O", "O", "O", "Hf", "O", "H", "H", "O", "H", "H", "O", "H", "H", "O", "Hf", "O", "O", "O", "O", "O", "Hf", "Hf", "O", "O", "Hf", "O", "O", "Hf", "O", "O", "O", "O", "Hf", "O", "Hf", "O", "Hf", "O", "O", "O", "O", "Hf", "Hf", "Hf", "Hf", "O", "O", "O", "Hf", "O", "O", "Hf", "F", "F", "F", "F", "F", "F", "F", "F", "F", "F"], "positions": [[4.261, 1.958, 4.916], [9.528, 8.735, 4.066], [10.165, 4.413, 4.75], [1.026, 4.792, 4.981], [-0.088, 9.996, 4.558], [4.146, 7.474, 2.655], [6.901, 8.256, 4.61], [1.971, 3.436, 3.627], [3.057, 7.979, 4.209], [5.046, 4.194, 6.951], [2.333, 1.742, 4.914], [5.618, 2.347, 6.356], [9.872, 0.572, 5.287], [7.57, 2.533, 5.751], [1.544, 9.102, 3.87], [0.983, 5.385, 6.872], [2.018, 6.307, 4.3], [8.725, 8.243, 5.782], [9.403, 6.454, 6.39], [8.717, 4.309, 6.109], [5.617, 9.168, 6.042], [10.53, 9.066, 6.431], [4.279, 2.08, 8.061], [5.564, 0.263, 6.567], [1.72, 0.124, 5.932], [3.958, 7.954, 6.117], [6.887, 7.56, 6.973], [8.797, 1.012, 6.78], [7.66, 9.826, 6.836], [9.74, 2.813, 7.216], [-0.152, 6.857, 7.828], [7.726, 4.499, 7.956], [0.732, 10.249, 7.7], [0.517, 3.438, 7.92], [1.548, 3.061, 6.13], [6.206, 5.764, 7.69], [1.466, 8.172, 7.661], [6.846, 1.814, 8.203], [5.192, 9.052, 8.168], [3.387, 7.977, 8.179], [6.962, 5.309, 5.578], [6.879, 6.044, 4.958], [6.892, 8.544, 3.691], [1.034, 0.885, 3.479], [0.503, 1.544, 3.021], [2.618, 3.776, 3.006], [4.565, 9.685, 4.312], [4.377, 10.627, 4.22], [3.936, 6.808, 2.0], [4.202, 6.12, 8.356], [4.122, 3.986, 8.892], [9.341, 8.111, 8.731], [10.034, 0.154, 8.232], [10.322, 5.048, 8.62], [5.937, 4.496, 9.715], [2.816, 10.217, 8.577], [5.156, 0.306, 8.606], [7.334, 8.738, 8.743], [1.009, 1.483, 8.346], [3.95, 2.939, 10.892], [7.534, 3.064, 9.539], [-0.009, 3.153, 10.2], [0.29, 6.948, 9.967], [4.253, 4.933, 12.856], [6.738, 6.899, 9.4], [0.485, 9.861, 9.846], [4.518, 0.198, 10.543], [6.662, 10.528, 9.446], [10.836, 1.036, 10.002], [8.388, 4.368, 10.851], [10.225, 5.182, 10.594], [8.9, 1.673, 10.15], [2.354, 10.26, 10.721], [2.15, 3.963, 9.117], [6.594, 1.954, 10.986], [7.875, 8.942, 10.772], [2.86, 8.079, 10.144], [9.885, 8.537, 10.705], [7.075, 5.92, 11.056], [7.912, 0.169, 11.111], [4.937, 1.575, 11.977], [1.652, 1.287, 11.031], [9.619, 10.539, 11.391], [0.77, 5.082, 11.76], [1.894, 3.424, 11.084], [8.95, 6.697, 11.271], [3.202, 5.354, 11.104], [1.893, 6.916, 11.458], [2.158, 8.949, 12.259], [4.835, 2.915, 13.5], [3.482, 0.407, 12.734], [6.545, 0.156, 12.667], [0.038, 7.877, 12.256], [2.575, 3.697, 13.065], [2.859, 6.529, 13.239], [4.678, 5.427, 14.628], [5.443, 6.668, 12.082], [6.239, 4.516, 12.4]], "held_atoms": [0, 1, 2, 3, 4, 5, 6, 7, 8, 9, 10, 11, 12, 13, 14, 15, 16, 17, 18, 19, 20, 21, 22, 23, 24, 25, 26, 27, 28, 29, 30, 31, 32, 33, 34, 35, 36, 37, 38, 39, 40, 41, 42, 43, 44, 45, 46, 47, 48], "kicked_atoms": [78], "direction_of_the_kick": [0, 0, 1], "moves_of_over_0.2_Å_by_the_end_of_the_trial_at_24.24_eV": {"O 53": [0.63, 0.11, 0.18], "O 54": [-0.22, -0.2, 0.02], "O 59": [0.13, -0.03, 0.7], "Hf 60": [-0.12, 0.16, 0.15], "O 62": [0.19, 0.1, 0.35], "Hf 63": [0.19, -0.6, 0.4], "O 64": [-0.23, 0.01, -0.11], "O 66": [-0.23, 0.24, -0.11], "O 69": [0.35, 0.08, -0.76], "O 73": [0.11, -0.16, 0.35], "O 74": [0.13, -0.06, 0.24], "O 75": [0.17, -0.01, -0.12], "O 76": [-0.02, 0.14, 0.26], "Hf 77": [0.18, 0.14, 0.26], "Hf 78": [2.02, 0.11, 6.28], "Hf 80": [0.01, -0.35, 0.12], "O 81": [0.02, -0.11, 0.17], "O 83": [0.2, -0.12, 0.24], "Hf 84": [0.03, -0.19, 0.37], "O 85": [-0.46, 0.06, 4.59], "O 86": [0.38, 0.19, 0.98], "Hf 87": [0.15, 0.05, 0.4], "F 88": [-1.4, 0.14, -0.19], "F 89": [-0.04, -0.72, 0.37], "F 90": [0.2, -0.78, -0.09], "F 91": [0.06, -0.34, -0.08], "F 92": [-1.29, -0.9, -0.2], "F 93": [-0.18, -0.32, 0.29], "F 94": [-0.62, 1.23, 0.24], "F 95": [-1.11, -0.42, 0.19], "F 96": [4.31, -2.22, 4.25], "F 97": [0.19, 0.04, 1.15]}}, "run_times": ["r²SCAN relaxation in VASP (98 atoms): 817 s on 16 vCPUs (AMD EPYC).", "single point in VASP (r²SCAN), 7 runs (94 to 98 atoms): 231 to 3,600 s each on 16 vCPUs (AMD EPYC, Intel Xeon).", "single points of a free atom or molecule in VASP, in several spin states (r²SCAN), 4 runs (1 to 4 atoms): 119 to 712 s each on 16 vCPUs (AMD EPYC, Intel Xeon).", "a leg of a r²SCAN trajectory in VASP, 34 runs (98 atoms): 413 to 28,038 s each on 16 vCPUs (AMD EPYC, Intel Xeon).", "single points in VASP (r²SCAN, r²SCAN+rVV10, PBEsol, RPBE), 2 runs (97 to 98 atoms): 285 to 2,005 s each on 16 vCPUs (AMD EPYC, Intel Xeon).", "single points of a free atom or molecule in VASP, in several spin states (r²SCAN, r²SCAN+rVV10, PBEsol, RPBE) (1 atoms): 642 s on 16 vCPUs (AMD EPYC).", "r²SCAN single point in VASP, with Bader's charges by critic2 (98 atoms): 283 s on 16 vCPUs (AMD EPYC).", "single points in VASP (r²SCAN, HSE06), 2 runs (97 to 98 atoms): 1,150 to 5,225 s each on 16 vCPUs (AMD EPYC, Intel Xeon).", "single points of a free atom or molecule in VASP, in several spin states (r²SCAN, HSE06) (1 atoms): 798 s on 16 vCPUs (Intel Xeon)."]}